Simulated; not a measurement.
{"formula": "C11H8Cl4N3ORe", "space_group": "P-1", "property": "spin–orbit splittings at the band edges", "method": {"name": "r²SCAN with spin–orbit coupling", "program": "dft", "known_error": "In our tests on 11 semiconductors with no atom heavier than tellurium, r²SCAN's split-off energies were typically 5% under the measured ones (in Carrier and Wei, arXiv:cond-mat/0403409), while its gaps are usually too narrow, and its spin splittings have had only one test against measurement (Sakano et al., arXiv:1205.3005)."}, "notes": ["The bands, and so the gap, were made self-consistent with spin–orbit coupling, with no atom moved.", "The crystal has an inversion, which with time reversal keeps every level twofold, so no band's spins are split.", "Coordinates of k are in the reciprocal axes of the conventional cell."], "caution": "The crystal's structure or ground state is in some doubt; see the notes after the results.", "values": {"r²SCAN_gap_without_the_coupling_eV": 1.23, "r²SCAN_gap_with_the_coupling_eV": 1.22, "valence_top_at": "near k = (0.42, 0.21, 0.33)", "conduction_bottom_at": "zone-boundary point k = (0, 0.5, 0)", "valence_spin_splitting_meV": 0, "valence_spin_splitting_coefficient_α_eV_Å": 0, "conduction_spin_splitting_meV": 0, "conduction_spin_splitting_coefficient_α_eV_Å": 0}, "structure": {"cell": {"a": 6.868, "b": 8.452, "c": 13.128, "alpha": 78.48, "beta": 77.8, "gamma": 71.57}, "sites": [["Re", "2i", 0.0145, 0.4178, 0.252], ["C", "2i", 0.0989, 0.2008, 0.0414], ["C", "2i", 0.1218, 0.1056, 0.1401], ["C", "2i", 0.1541, 0.8537, 0.6056], ["C", "2i", 0.1837, 0.124, 0.9519], ["C", "2i", 0.2288, 0.9339, 0.1495], ["C", "2i", 0.2496, 0.6273, 0.5136], ["C", "2i", 0.2517, 0.948, 0.5231], ["C", "2i", 0.2931, 0.9542, 0.9619], ["C", "2i", 0.317, 0.858, 0.0601], ["C", "2i", 0.3514, 0.7128, 0.4289], ["C", "2i", 0.3535, 0.8754, 0.4338], ["O", "2i", 0.1656, 0.4454, 0.1361], ["N", "2i", 0.0259, 0.1793, 0.234], ["N", "2i", 0.0538, 0.9214, 0.695], ["N", "2i", 0.1551, 0.6949, 0.6017], ["H", "2i", 0.0075, 0.3316, 0.034], ["H", "2i", 0.1642, 0.1946, 0.8747], ["H", "2i", 0.2434, 0.0751, 0.5309], ["H", "2i", 0.2423, 0.5022, 0.5115], ["H", "2i", 0.2435, 0.8617, 0.2268], ["H", "2i", 0.4041, 0.726, 0.066], ["H", "2i", 0.4315, 0.9451, 0.3682], ["H", "2i", 0.4278, 0.6509, 0.3604], ["Cl", "2i", 0.0752, 0.3362, 0.6748], ["Cl", "2i", 0.2863, 0.3186, 0.3541], ["Cl", "2i", 0.3115, 0.481, 0.8022], ["Cl", "2i", 0.4008, 0.8603, 0.8498]], "relaxed_in": "r²SCAN+rVV10", "starting_structure": "a measured one from the Crystallography Open Database"}, "ground_state": {"method": "r²SCAN+rVV10", "program": "dft", "energy_above_hull_meV_per_atom": 297, "magnetic_order": "none"}, "notes_on_the_results": {"notes": ["Without the coupling, neither edge is a threefold level that lies clear of the other bands, so no split-off energy is given.", "The remaining notes are on the crystal's structure and ground state.", "Its volume ends 5% smaller than in the measured structure from which it began. The calculation leaves out thermal and zero-point expansion.", "In our tests on crystals of molecules, so narrow a gap in r²SCAN+rVV10 was typically 25 to 40% narrower than HSE06's."]}, "run_times": {"this_property": ["r²SCAN single point, 2 runs (56 atoms): 7 s (18 k-points) and 48 s (72 k-points) on 16 vCPUs.", "r²SCAN single point with band energies, 3 runs (56 atoms, 18 k-points): from 11 s (bands at 30 k-points) to 43 s (bands at 69 k-points) on 16 vCPUs, summing to 77 s.", "r²SCAN+SOC single point with band energies (56 atoms, 18 k-points, with a search for the band edges over many further k-points): 31 s on 16 vCPUs (AMD EPYC).", "Together these used 43 vCPU-minutes."]}}